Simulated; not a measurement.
{"formula": "TiFeRhSi", "space_group": "F-43m", "property": "magnetocrystalline anisotropy and orbital moments", "method": {"name": "r²SCAN with spin–orbit coupling, in the projected form, by second variation, summed by tetrahedra", "program": "dft", "known_error": "On 20 ferromagnetic metals in our tests, given their measured structures and orders, it had the measured easy direction for 16 and the anisotropy constant within a factor of two for 10, but another order can reverse its sign. r²SCAN has no unique form for spins that can tilt. On 60 random magnets with small cells, in the DFT code but with smearing, older PAW data and coarser k-meshes, the spin–orbit part in its multicollinear form, which we trust less, differed from the projected form's by a median of 21%, and had the other sign for 6. In the projected form, second variation came within 10% of self-consistent runs for 56 of the 58 of those that had both."}, "notes": ["The anisotropy is for 0 K, and includes the dipolar energy. We haven't tested the orbital moments against measurements.", "The remaining notes are on the crystal's structure and ground state.", "r²SCAN puts the magnetic metals Cr, Fe and Co too low in energy beside many of their compounds, so one that has been made can seem unstable, most of all where that element is among its competing phases.", "r²SCAN can give a metal moments that are too large, or that the real one lacks, and can choose the wrong order."], "caution": "The crystal's structure or ground state is in some doubt; see the notes after the results.", "structure": {"cell": {"a": 5.891}, "sites": [["Ti", "4a", 0, 0, 0], ["Fe", "4c", 0.25, 0.25, 0.25], ["Rh", "4d", 0.75, 0.75, 0.75], ["Si", "4b", 0.5, 0.5, 0.5]], "relaxed_in": "r²SCAN", "starting_structure": "a calculated one from the Open Quantum Materials Database"}, "values": {"anisotropy_constant_MJ_per_m3": -0.66, "anisotropy_energy_meV_per_magnetic_atom": -0.21, "easy_plane_at_right_angles_to": "c", "direction_is_clear_of_the_k_point_error": true, "orbital_moments_μB": {"spins along c": {"Fe": 0.018, "Rh": 0.009}, "spins along a": {"Fe": 0.019, "Rh": 0.003}}}, "ground_state": {"method": "r²SCAN", "program": "dft", "energy_above_hull_meV_per_atom": 62, "magnetic_order": "antiferromagnetic"}, "notes_on_the_results": {"notes": ["In the calculated order, spins are opposed in 2/3 of the Fe–Fe pairs at 4.17 Å and in none at 5.89 Å. The real crystal's pattern can be another.", "Spin–orbit coupling is added to the collinear state by second variation. In r²SCAN the spin moments within atomic spheres are Fe ±1.73, Rh ±0.11 μB.", "The spins lie in the plane at right angles to c. Along c they cost 0.209 meV per magnetic atom more, so K = −0.66 MJ/m³, to within about 0.03 from the k-points and how they are summed. The order has less symmetry than the crystal, and this is for the domain whose spins are reversed by the shortest step along [011] and kept by that along [110].", "In meV per magnetic atom, the energy along a less that along c is made of −0.199 from spin–orbit coupling in second variation with smearing, +0.001 from removing the smearing and −0.011 from the dipolar fields between the atoms (without a sample's shape). Half the change in each element's spin–orbit energy is Ti −0.005, Fe −0.132, Rh −0.064, Si +0.004. That splits what two elements cause together equally between them, and would add up to the first part if second order were exact.", "Orbital moments are means over a site's atoms, projected on orthogonalised (Löwdin) atomic orbitals, in second variation, and positive where parallel to the atom's spin.", "The dipolar part is summed over the spin density of the run without spin–orbit coupling. It leaves out each atom's field on itself, taking an atom to be all the points that lie nearest to it.", "In its projected form, r²SCAN sees the spin density only along the direction that is being tested, so a tilt of the spins away from that direction has no exchange field.", "The finest k-mesh has 4,536 points. The directions' energies are summed on it by tetrahedra, which have no smearing but converge more slowly with the k-mesh. The density, the spin and orbital moments and the elements' shares have a Gaussian smearing of 0.1 eV. The PAW data and the cutoff, of 561 eV, are the defaults of the DFT code.", "The remaining notes are on the crystal's structure and ground state.", "In its magnetic order, a distortion strains the crystal by up to 0.2%, which is averaged out in the structure that is given."]}, "run_times": {"this_property": ["r²SCAN single point (8 atoms, 567 k-points, spin-polarised): 46 s on 4 vCPUs (Intel Xeon).", "NumPy and SciPy, dipolar sum over the spin density: 5 s on 4 vCPUs (Intel Xeon).", "r²SCAN single point with force-theorem magnetic anisotropy, continued from the converged state (8 atoms, 567 k-points, 4,536-point k-mesh for the non-self-consistent bands, spin-polarised): 7.9 min on 4 vCPUs (Intel Xeon).", "Together these used 35 vCPU-minutes."]}}